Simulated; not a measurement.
{"material": "amorphous SiO₂/largely crystalline HfO₂ with an oxide layer of 75% In and 25% Ho", "family": "dipole layers between amorphous silica and largely crystalline hafnia", "design": {"dopant": "Ho", "codopant": "In", "share": 75}, "added_cations_1e14_per_cm2": {"Ho": 1.81, "In": 5.44}, "method": "Learned potentials made this structure. NEP89 quenched the two films, and PET-MAD relaxed them, and then, with every mass set to 25 u, melted the middle of the stack at 5000 K, held it at 3200 K for 4.5 ps, cooled it to 1400 K in 9 ps and then to 100 K, and relaxed it. r²SCAN in our DFT code at 500 eV (PAW, Γ point, dipole correction) then relaxed it for up to 12 steps, towards 0.12 eV/Å. Atoms tagged 0 stayed where the potentials put them, and those tagged 2 moved as one body. The undoped stacks' and crystalline oxides' values were calculated beforehand in our DFT code, with the same PAW files. A threshold shift is the vacuum step of a blank, which is the same stack with a layer of HfO₂, less this stack's. The learned potential is poor for open 4f shells, so it melted Y in place of Ho, and only the DFT relaxation tells the two apart. There Ho is trivalent, with its 4f electrons held in the core, so their levels are left out of the gap.", "check_against_measurements": "This method missed its check: for six elements, differences between mean shifts were 0.32 V off, where 0.25 was allowed and predicting no change gives 0.44. That supports a large change's direction, and not its size. The other quantities are unchecked. No measured shift was compared for Ho. No measured shift was compared for In.", "limits": "There is no silicon channel, gate metal or fixed charge, and the layer was put at the interface by hand. The potentials have no explicit long-range electrostatics. PET-MAD's energies favour large dipoles more than r²SCAN's do, so it probably exaggerates differences between layers. The slab's free faces can set its gap. The melt's height is fixed by an assumed volume for each oxide, which the added thickness mostly repeats.", "note": "This is one small glass. Its step scatters from glass to glass by 0.6 to 1.2 V, depending on the layer, so only the mean of many is a prediction. A state's shares are as our DFT code divides it among the atoms, and another division would give other shares.", "caution": "Some of these results are doubtful; see the notes after them.", "zero_of_the_shifts": "The blank only adds HfO₂ to HfO₂, which should shift nothing, yet its vacuum step lies 0.26 ± 0.05 V from that of the stack with no layer, for an unknown cause. So the zero of these shifts is unsure by about that much, and those from the blank were mostly more negative than the measured ones. This layer's mean shift is negative from the blank and positive from the stack with no layer, so the calculation doesn't show which way it moves a threshold.", "threshold_shift_of_all_cells_V": {"mean": -0.193, "standard_error": 0.067, "cells": 126, "mean_from_the_stack_with_no_layer": 0.059}, "r2SCAN": {"vacuum_step_hafnia_less_silica_eV": -1.337, "slab_gap_eV": 3.22, "highest_filled_state_shares": {"Si": 0.01, "O": 0.95, "Hf": 0.01, "In": 0.03, "Ho": 0.0}, "lowest_empty_state_shares": {"Si": 0.02, "O": 0.54, "Hf": 0.03, "In": 0.39, "Ho": 0.01}, "threshold_shift_V": -0.19, "largest_force_left_eV_per_angstrom": 0.054, "dopants": {"Ho": {"effective_coordination_number": 4.35, "oxygen_bond_angstrom": 2.214, "share_of_its_oxygens_on_Si": 0.67, "share_of_its_oxygens_on_Hf": 0.33}, "In": {"effective_coordination_number": 5.03, "oxygen_bond_angstrom": 2.136, "share_of_its_oxygens_on_Si": 0.39, "share_of_its_oxygens_on_Hf": 0.61}}, "Si_O_Si_bridges": 40, "oxygens_on_one_Si": 16, "O_O_bonds": 0}, "structure_from_the_learned_potentials": {"cell_angstrom": [10.5, 10.5, 29.0], "elements": "Si Si O O Si O Si O Si Si O O O O O O Si O O Si O O Si O O O O O Si O O O O Si O O Si Si O O Si O Si Si O O Si Si O O O O O O Si O O O O O O O Si O O Si O Si Si O O Si O O O Hf Hf O Hf Hf O Hf Hf O O O O O O Hf O O O O O O O O O Hf Hf O O O Hf Hf O O O Hf O O O O Hf O Hf O O Hf Hf O Hf Hf Hf Hf O O O O O Hf O Hf O O O O O Hf O O O Hf O O O In In O O Ho O O In Ho O O O O O In In In", "tags": "10101111000111100010000110110000000110011110001110101001110001100001000111221222111212212211122122212112111212222121112212112121112222112121112211111111111111111111", "positions_angstrom": [[10.305, 5.088, 10.735], [3.743, 7.962, 6.148], [9.606, 8.552, 10.812], [6.683, 7.696, 8.043], [8.026, 5.187, 12.834], [1.344, 7.894, 9.527], [2.583, 2.331, 15.212], [2.708, 5.628, 9.226], [7.82, 4.75, 7.201], [2.595, 2.684, 7.477], [5.491, 1.182, 6.314], [9.135, 2.638, 16.127], [4.167, 6.225, 12.344], [2.641, 1.173, 14.112], [4.429, 0.779, 10.882], [7.615, 5.301, 8.719], [2.109, 6.927, 8.457], [10.08, 1.79, 8.314], [6.057, 6.635, 10.48], [6.416, 6.373, 8.927], [4.412, 10.348, 8.276], [3.906, 3.559, 7.796], [4.159, 0.345, 6.74], [3.59, 9.019, 11.704], [1.393, 2.074, 16.36], [9.396, 4.462, 7.037], [2.058, 5.46, 16.547], [10.443, 4.801, 15.122], [6.806, 7.455, 6.431], [1.114, 6.364, 7.325], [6.284, 1.548, 8.811], [2.072, 2.208, 8.913], [2.573, 7.153, 5.296], [4.028, 4.717, 8.917], [5.128, 5.672, 8.264], [0.186, 3.667, 10.053], [10.127, 7.786, 9.523], [6.64, 1.864, 7.245], [7.368, 5.939, 6.175], [9.96, 6.179, 9.579], [5.108, 3.549, 16.321], [8.376, 6.687, 13.4], [5.014, 9.798, 11.586], [9.496, 8.738, 6.503], [3.752, 9.564, 5.848], [1.523, 3.654, 6.804], [8.987, 4.107, 15.383], [0.573, 2.166, 9.583], [4.623, 4.393, 10.424], [0.493, 5.216, 5.108], [6.451, 4.959, 12.419], [6.892, 3.44, 6.968], [0.962, 5.694, 11.674], [9.544, 8.254, 8.064], [1.056, 6.641, 5.733], [8.931, 4.849, 11.554], [6.013, 9.643, 10.273], [0.713, 1.149, 10.82], [3.296, 7.754, 7.712], [2.926, 1.389, 6.587], [8.011, 1.134, 6.848], [5.854, 9.886, 12.94], [1.52, 5.062, 15.072], [10.473, 7.84, 5.551], [5.292, 7.533, 5.815], [9.605, 1.288, 6.82], [10.063, 10.273, 6.438], [5.32, 0.416, 9.487], [0.107, 3.94, 6.1], [7.954, 8.522, 5.961], [10.096, 2.412, 5.711], [5.32, 5.51, 11.427], [8.663, 2.062, 19.637], [9.028, 0.415, 17.558], [1.903, 4.062, 22.075], [8.622, 0.56, 23.457], [4.602, 3.923, 19.71], [4.621, 7.566, 21.882], [3.376, 0.563, 23.467], [6.036, 2.312, 22.356], [0.455, 7.528, 18.189], [10.428, 0.651, 16.069], [8.182, 7.235, 15.536], [9.873, 4.065, 21.871], [0.621, 2.374, 20.247], [9.872, 0.564, 21.875], [4.672, 2.316, 23.833], [8.615, 9.318, 19.69], [4.621, 0.566, 21.879], [0.789, 5.813, 22.357], [3.696, 8.332, 14.978], [2.702, 4.33, 19.255], [7.826, 3.931, 18.464], [9.87, 7.564, 21.872], [1.902, 7.565, 22.077], [6.334, 0.593, 18.236], [9.92, 2.315, 23.831], [7.48, 9.314, 23.881], [7.479, 5.808, 23.886], [1.77, 9.12, 18.486], [6.036, 9.313, 22.359], [8.42, 5.886, 19.899], [1.317, 9.619, 16.523], [2.229, 2.313, 23.892], [4.665, 7.736, 19.698], [9.826, 0.47, 19.727], [0.451, 5.832, 20.232], [2.23, 9.313, 23.891], [0.98, 0.598, 18.496], [3.374, 7.563, 23.468], [7.151, 0.562, 22.065], [4.622, 4.07, 21.881], [1.901, 0.563, 22.078], [5.47, 5.788, 20.117], [0.789, 2.312, 22.36], [5.826, 2.397, 20.267], [9.577, 7.502, 19.698], [0.654, 9.214, 20.209], [9.921, 9.309, 23.831], [8.625, 7.559, 23.458], [7.721, 2.091, 17.658], [7.478, 2.31, 23.88], [4.951, 0.597, 19.697], [1.716, 2.534, 18.549], [0.788, 9.312, 22.36], [9.426, 4.046, 19.781], [7.152, 4.063, 22.066], [2.88, 7.252, 18.92], [2.248, 3.744, 14.48], [10.132, 0.138, 14.251], [7.148, 7.561, 22.073], [3.374, 4.062, 23.468], [9.92, 5.81, 23.828], [8.624, 4.06, 23.456], [8.397, 7.419, 17.672], [3.56, 2.003, 19.162], [4.671, 5.814, 23.843], [5.823, 7.618, 18.118], [2.228, 5.813, 23.888], [1.541, 5.783, 18.447], [6.232, 7.172, 14.892], [5.84, 9.309, 20.297], [4.673, 9.315, 23.837], [6.034, 5.81, 22.364], [1.243, 8.794, 12.856], [6.411, 2.618, 16.285], [9.958, 7.958, 14.989], [6.992, 5.808, 18.213], [1.56, 8.327, 14.937], [5.182, 4.343, 17.793], [2.061, 6.35, 14.186], [2.104, 0.3, 12.186], [3.616, 9.647, 19.083], [7.386, 9.288, 15.826], [7.321, 9.247, 17.959], [9.512, 8.816, 12.955], [3.822, 2.52, 16.259], [8.138, 5.273, 16.17], [8.301, 4.005, 13.926], [4.963, 4.57, 15.132], [0.275, 4.06, 18.263], [2.302, 7.182, 11.915], [4.369, 6.348, 14.509], [5.582, 9.168, 14.842]]}, "structure_after_r2SCAN": {"cell_angstrom": [10.5, 10.5, 29.0], "elements": "Si Si O O Si O Si O Si Si O O O O O O Si O O Si O O Si O O O O O Si O O O O Si O O Si Si O O Si O Si Si O O Si Si O O O O O O Si O O O O O O O Si O O Si O Si Si O O Si O O O Hf Hf O Hf Hf O Hf Hf O O O O O O Hf O O O O O O O O O Hf Hf O O O Hf Hf O O O Hf O O O O Hf O Hf O O Hf Hf O Hf Hf Hf Hf O O O O O Hf O Hf O O O O O Hf O O O Hf O O O In In O O Ho O O In Ho O O O O O In In In", "tags": "10101111000111100010000110110000000110011110001110101001110001100001000111221222111212212211122122212112111212222121112212112121112222112121112211111111111111111111", "positions_angstrom": [[10.245, 5.015, 10.667], [3.743, 7.962, 6.148], [9.526, 8.448, 10.764], [6.683, 7.696, 8.043], [7.967, 4.989, 12.704], [1.321, 7.868, 9.532], [2.471, 2.053, 14.982], [2.72, 5.648, 9.255], [7.82, 4.75, 7.201], [2.595, 2.684, 7.477], [5.491, 1.182, 6.314], [9.028, 2.37, 15.932], [4.124, 6.118, 12.28], [2.568, 0.869, 13.917], [4.419, 0.651, 10.874], [7.615, 5.301, 8.719], [2.109, 6.927, 8.457], [10.08, 1.79, 8.314], [6.045, 6.585, 10.488], [6.416, 6.373, 8.927], [4.412, 10.348, 8.276], [3.906, 3.559, 7.796], [4.159, 0.345, 6.74], [3.581, 8.833, 11.484], [1.268, 1.818, 16.113], [9.396, 4.462, 7.037], [2.048, 5.071, 16.344], [10.383, 4.542, 14.955], [6.806, 7.455, 6.431], [1.114, 6.364, 7.325], [6.284, 1.548, 8.811], [2.072, 2.208, 8.913], [2.573, 7.153, 5.296], [4.028, 4.717, 8.917], [5.128, 5.672, 8.264], [0.202, 3.599, 10.057], [10.104, 7.718, 9.492], [6.64, 1.864, 7.245], [7.368, 5.939, 6.175], [9.98, 6.109, 9.492], [4.986, 3.262, 16.072], [8.308, 6.472, 13.3], [5.008, 9.623, 11.476], [9.496, 8.738, 6.503], [3.752, 9.564, 5.848], [1.523, 3.654, 6.804], [8.928, 3.844, 15.196], [0.58, 2.112, 9.574], [4.614, 4.314, 10.384], [0.493, 5.216, 5.108], [6.388, 4.789, 12.35], [6.892, 3.44, 6.968], [0.831, 5.639, 11.669], [9.544, 8.254, 8.064], [1.056, 6.641, 5.733], [8.821, 4.746, 11.374], [6.045, 9.587, 10.187], [0.705, 1.027, 10.744], [3.296, 7.754, 7.712], [2.926, 1.389, 6.587], [8.011, 1.134, 6.848], [5.804, 9.612, 12.849], [1.462, 4.768, 14.861], [10.473, 7.84, 5.551], [5.292, 7.533, 5.815], [9.605, 1.288, 6.82], [10.063, 10.273, 6.438], [5.339, 0.394, 9.478], [0.107, 3.94, 6.1], [7.954, 8.522, 5.961], [10.096, 2.412, 5.711], [5.294, 5.425, 11.388], [8.528, 1.789, 19.399], [8.89, 0.143, 17.36], [1.754, 3.784, 21.807], [8.474, 0.282, 23.189], [4.457, 3.641, 19.451], [4.472, 7.288, 21.614], [3.227, 0.285, 23.199], [5.888, 2.034, 22.088], [0.333, 7.244, 17.908], [10.286, 0.408, 15.875], [8.129, 6.977, 15.383], [9.725, 3.787, 21.603], [0.484, 2.11, 19.986], [9.724, 0.285, 21.607], [4.523, 2.038, 23.565], [8.494, 9.038, 19.468], [4.473, 0.288, 21.611], [0.641, 5.535, 22.089], [3.623, 8.073, 14.917], [2.56, 4.056, 19.035], [7.666, 3.649, 18.238], [9.722, 7.286, 21.604], [1.753, 7.286, 21.809], [6.18, 0.314, 17.974], [9.771, 2.037, 23.563], [7.331, 9.036, 23.613], [7.331, 5.53, 23.618], [1.638, 8.844, 18.232], [5.888, 9.035, 22.091], [8.29, 5.597, 19.67], [1.21, 9.401, 16.299], [2.08, 2.035, 23.624], [4.517, 7.468, 19.434], [9.693, 0.197, 19.471], [0.322, 5.559, 19.966], [2.082, 9.035, 23.623], [0.845, 0.34, 18.251], [3.226, 7.285, 23.2], [7.003, 0.284, 21.797], [4.473, 3.792, 21.613], [1.753, 0.285, 21.81], [5.336, 5.51, 19.852], [0.64, 2.034, 22.092], [5.687, 2.115, 19.999], [9.448, 7.212, 19.434], [0.526, 8.939, 19.944], [9.772, 9.031, 23.563], [8.477, 7.281, 23.19], [7.579, 1.816, 17.43], [7.33, 2.032, 23.612], [4.798, 0.323, 19.435], [1.582, 2.273, 18.293], [0.639, 9.034, 22.092], [9.294, 3.767, 19.527], [7.003, 3.785, 21.798], [2.746, 6.983, 18.645], [2.135, 3.447, 14.21], [9.953, -0.063, 14.071], [7.0, 7.282, 21.805], [3.226, 3.784, 23.2], [9.772, 5.532, 23.56], [8.476, 3.782, 23.188], [8.277, 7.138, 17.514], [3.423, 1.739, 18.903], [4.523, 5.535, 23.575], [5.679, 7.343, 17.863], [2.08, 5.535, 23.62], [1.42, 5.505, 18.193], [6.145, 6.87, 14.827], [5.705, 9.036, 20.024], [4.525, 9.037, 23.569], [5.886, 5.532, 22.096], [1.208, 8.637, 12.726], [6.288, 2.332, 16.046], [9.909, 7.726, 14.855], [6.844, 5.526, 17.989], [1.503, 8.069, 14.773], [5.039, 4.074, 17.53], [2.005, 6.094, 14.051], [2.121, 0.081, 11.98], [3.48, 9.362, 18.838], [7.347, 9.013, 15.64], [7.182, 8.971, 17.77], [9.455, 8.646, 12.878], [3.694, 2.244, 16.042], [8.08, 5.005, 15.98], [8.277, 3.755, 13.723], [4.85, 4.245, 14.849], [0.132, 3.793, 18.001], [2.277, 7.035, 11.77], [4.263, 6.086, 14.449], [5.516, 8.87, 14.718]]}, "notes_on_the_results": {"known_limit": "Where our DFT code holds a lanthanide's 4f shell in the core, it uses pslibrary's PAW files with an added f projector. That projector was set by agreement with VASP, so a repeat in VASP isn't wholly independent. "}, "run_times": ["melt and quench of 2 cells with the learned potential PET-MAD, 64 runs (164 atoms): 1,989 to 6,169 s each on 4 vCPUs (AMD EPYC, Intel Xeon).", "r²SCAN relaxation in our DFT code, 128 runs (164 atoms): 141 to 1,187 s each on 16 vCPUs (AMD EPYC, Intel Xeon).", "HSE06 single point in our DFT code, 4 runs (164 atoms): 423 to 1,317 s each on 16 vCPUs (AMD EPYC, Intel Xeon)."]}